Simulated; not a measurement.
{"formula": "KNa2AgBr4", "space_group": "Cmcm", "property": "electric field gradients and quadrupole couplings", "method": {"name": "r²SCAN+rVV10", "program": "dft", "known_error": "In our tests on 74 crystals, 83 quadrupole couplings of various elements lay typically 10% from the measured ones, and within 25% four times in five, though small ones can be far off."}, "notes": ["The gradients are for atoms at rest. Vzz is the tensor's principal value of largest size. A coupling is the size of eQVzz/h, for the isotope's tabulated quadrupole moment Q (Stone, IAEA, INDC(NDS)-0833, 2021). A site's number counts its element's sites in the structure's order.", "The remaining notes are on the crystal's structure and ground state.", "r²SCAN+rVV10 puts Cu's and Ag's filled d levels too high, so such a compound's gap is typically 1 to 2 eV too narrow, and can close."], "values": {"sites": {"K": {"Vzz_1e21_V_per_m2": -0.58, "asymmetry": 0.29, "isotope": "39K", "quadrupole_coupling_size_MHz": 0.847, "highest_NQR_line_MHz": 0.429}, "Na": {"Vzz_1e21_V_per_m2": 0.42, "asymmetry": 0.3, "isotope": "23Na", "quadrupole_coupling_size_MHz": 1.06, "highest_NQR_line_MHz": 0.54}, "Ag": {"Vzz_1e21_V_per_m2": -1.66, "asymmetry": 0.26}, "Br1": {"Vzz_1e21_V_per_m2": -4.29, "asymmetry": 0.55, "Vzz_axis": "at 85° to its shortest bond (to Na)", "isotope": "79Br", "quadrupole_coupling_size_MHz": 32.0, "highest_NQR_line_MHz": 16.8}, "Br2": {"Vzz_1e21_V_per_m2": -12.6, "asymmetry": 0.7, "Vzz_axis": "along c", "isotope": "79Br", "quadrupole_coupling_size_MHz": 93.8, "highest_NQR_line_MHz": 50.6}, "Br3": {"Vzz_1e21_V_per_m2": 13.3, "asymmetry": 0.11, "Vzz_axis": "along its bonds to Ag and Na", "isotope": "79Br", "quadrupole_coupling_size_MHz": 99.2, "highest_NQR_line_MHz": 49.7}}}, "structure": {"cell": {"a": 4.307, "b": 14.405, "c": 14.69}, "sites": [["K", "4c", 0, 0.132, 0.25], ["Na", "8f", 0, 0.3754, 0.0536], ["Ag", "4c", 0, 0.8564, 0.25], ["Br", "4a", 0, 0, 0], ["Br", "4c", 0, 0.464, 0.25], ["Br", "8f", 0, 0.263, 0.6119]], "relaxed_in": "r²SCAN+rVV10", "starting_structure": "a calculated one from the Alexandria database"}, "ground_state": {"method": "r²SCAN+rVV10", "program": "dft", "energy_above_hull_meV_per_atom": 37, "magnetic_order": "none"}, "notes_on_the_results": {"notes": ["By Löwdin's projections, Br1's p orbital along the axis of Vzz holds 1.95 electrons, and the two across it 1.91 each on average; Br2's p orbital along the axis of Vzz holds 1.94 electrons, and the two across it 1.85 each on average; Br3's p orbital along the axis of Vzz holds 1.84 electrons, and the two across it 1.93 each on average. These counts move charge from anions to cations, so they compare only between sites with like neighbours, and to about 0.03 electron. In our tests an imbalance of under 0.2 electron followed the gradient poorly."]}, "run_times": {"this_property": ["r²SCAN+rVV10 single point with electric field gradients (16 atoms, 96 k-points): 12 s on 16 vCPUs (Intel Xeon).", "r²SCAN+rVV10 single point (16 atoms, 96 k-points): 7 s on 16 vCPUs (AMD EPYC).", "Together these used 5.1 vCPU-minutes."]}}